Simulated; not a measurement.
{"what": "Decomposition of CFCOH in the gas", "formula": "C2HOF", "about": "The first step by which one uncharged molecule falls into two, in the gas, which competes with atomic layer deposition. Routes of several steps, chains of radicals, reactions between molecules and those on surfaces weren't searched, and any of them can be far faster. The molecule is a precursor, a co-reactant or a possible by-product of a cycle that deposits a conductor, and may never have been made. Formulas show which atoms are joined, and no multiple bonds.", "method": {"program": "The DFT code, in Gaussian basis sets, with all electrons and scalar relativity (X2C), but for the values that are marked as in plane waves.", "search": "The learned potential OrbMol-v2 searched each species' shapes, conformers and spins. It also ranked the breaking of every bond outside a ring, and the usual eliminations, in which an atom or group moves through a ring of up to six to another that then leaves. It sought the saddles of up to six with low products. DFT followed the loss of each ligand from a metal, and what the potential found likeliest of the rest. Retro-ene steps, those that break two bonds of a ring, and most within one alkyl group weren't searched.", "structures": "The lowest few forms of each low spin, and the saddles, were relaxed in PBE0-D3(BJ), which also gave the harmonic vibrations. That used x2c-TZVPPall on C and H, and the energies' basis on other atoms.", "energies": "Single points on those structures, each with a search for lower electronic states, in x2c-TZVPPall (quadruple zeta from K on) with added diffuse functions, and with no counterpoise correction. Open shells are unrestricted, and so is a singlet where that lowers it. Each species has the spin that is lowest in ωB97M-V, which is the main method, and a saddle has the molecule's. ωB97M(2) is a double hybrid, which can fail badly for a partly filled d shell.", "CCSD(T)": "On restricted Hartree–Fock orbitals, in x2c-TZVPPall, plus MP2's change on going to x2c-QZVPPall with added diffuse functions. Hf to Hg instead have cc-pwCVTZ-PP and cc-pwCVQZ-PP, with core potentials. The valence is correlated, with any shells just under it. It isn't extrapolated to a complete basis.", "plane_waves": "Four functionals that are used on metals' surfaces are shown for comparison, and enter no rate. They are PAW single points on the same structures and spins, with 10 Å or more between periodic images, and cutoffs centred on 510 or 570 eV. RPBE has no dispersion, and optB88-vdW is close kin to rev-vdW-DF2, so their agreement shows little.", "thermal_terms": "An ideal gas of rigid rotors with unscaled harmonic vibrations, in one conformer. The entropy of modes under about 100 cm⁻¹ is damped by Grimme's formula. All the methods share these terms, and the spin–orbit shift.", "charges_and_bond_orders": "Intrinsic charges come from the DFT code's own form of intrinsic atomic orbitals, and bond orders are Wiberg–Mayer indices in similar orbitals.", "rates": "A channel with a saddle has transition-state theory's rate, with no tunnelling. One without is a rough ceiling, as no path was calculated: the equilibrium constant, times the rate at which its products would rejoin at every collision of hard spheres 5 Å across. That ceiling and kT/h cap every channel. A barrier to rejoining, a change of spin or the need to line up can make the real rate lower by powers of ten. Each is then slowed to 100 Pa of N2 by Lindemann and Hinshelwood's formula, with strong collisions and harmonic states. They're forward rates alone, and an error of 10 kJ/mol changes one 8-fold at 300 °C. The shared entropies' error can be tenfold too, and isn't in the spread."}, "check_against_measurements": "On 36 measured main-group bond enthalpies (nearly all to H, halogens or alkyls, and none of them to Ga or In), ωB97M-V is off by a mean of 10 kJ/mol (3.1%), and passes the marks that were set beforehand. Against 5 measured rates of silanes' and aluminium alkyls' eliminations at high pressure, the rates were off by a mean factor of 18.1 in ωB97M-V, 19.8 in PBE0-D3(BJ) and 86.0 in r²SCAN-D4. As free-energy barriers, in ωB97M-V, 8 differences between them of over 0.2 eV (0.68 on average) were 29% off, and 100% had the right sign. So ωB97M-V missed our pass mark (tenfold, with differences under 50% off and 85% right in sign). No transition metal's rate was checked, nor the slowing at low pressure.", "searched": {"starts_of_the_molecule": 32, "channels_ranked_by_the_learned_potential": 6, "saddles_sought": 1, "saddles_that_it_found": 1}, "doubts": ["A molecule with a ring or a multiple bond often falls apart fastest by a shift of hydrogen, a retro-ene step or its ring's opening, which the total lacks.", "Some of these results are doubtful; see the notes after them."], "channels": [{"reaction": "CFCOH → CFCO + H", "how": "a covalent bond breaks", "products_less_the_molecule": {"enthalpy_at_298_K_kJ_per_mol": {"ωB97M-V": 272.8, "PBE0-D3(BJ)": 257.9, "r²SCAN-D4": 229.5, "ωB97M(2)": 276.2, "CCSD(T)": 275.4}, "agreement": "They agree on its sign, and span 47 kJ/mol, or 17% of ωB97M-V's.", "the_same_in_plane_waves": {"rev-vdW-DF2": 245.1, "r²SCAN+rVV10": 229.4, "optB88-vdW": 237.9, "RPBE": 216.7}, "PBE0-D3(BJ)_entropy_at_298_K_and_1_bar_J_per_mol_K": 115}, "ceiling_on_the_forward_rate_at_300_°C": {"log10_per_s_in_100_Pa_of_N2": {"ωB97M-V": -11.3, "PBE0-D3(BJ)": -10.1, "r²SCAN-D4": -7.8, "ωB97M(2)": -11.5, "CCSD(T)": -11.5}, "in_ωB97M-V": {"at_high_pressure": {"log10_per_s": -8.2, "Arrhenius_energy_kJ_per_mol": 273, "log10_of_the_prefactor_per_s": 16.7}, "log10_of_the_share_of_10_Pa_of_this_reactant_that_this_step_alone_would_split_at_equilibrium": -7.4}}}, {"reaction": "CFCOH → CHF + CO", "how": "an elimination", "products_less_the_molecule": {"enthalpy_at_298_K_kJ_per_mol": {"ωB97M-V": 43.7, "PBE0-D3(BJ)": 89.3, "r²SCAN-D4": 70.8, "ωB97M(2)": 43.0, "CCSD(T)": 36.2}, "agreement": "They agree on its sign, and span 53 kJ/mol, or 121% of ωB97M-V's.", "the_same_in_plane_waves": {"rev-vdW-DF2": 81.9, "r²SCAN+rVV10": 70.7, "optB88-vdW": 69.1, "RPBE": 53.9}, "PBE0-D3(BJ)_entropy_at_298_K_and_1_bar_J_per_mol_K": 148}, "saddle": "The learned potential found a saddle, but neither PBE0-D3(BJ) nor ωB97M-V gave one from it that joins these. It has no rate."}], "these_channels_together": {"conditions": "10 Pa of the vapour in 100 Pa of N2. In ωB97M-V at 300 °C the fastest is CFCOH → CFCO + H, which has only a ceiling. It's for single molecules, with no oligomer counted.", "fastest_of_them_at_300_°C": "the same in every method", "log10_of_the_ceiling_on_the_forward_rate_per_s": {"100 °C": {"ωB97M-V": -24.0, "PBE0-D3(BJ)": -22.1, "r²SCAN-D4": -18.4, "ωB97M(2)": -24.4, "CCSD(T)": -24.3}, "200 °C": {"ωB97M-V": -16.2, "PBE0-D3(BJ)": -14.7, "r²SCAN-D4": -11.9, "ωB97M(2)": -16.6, "CCSD(T)": -16.5}, "300 °C": {"ωB97M-V": -11.3, "PBE0-D3(BJ)": -10.1, "r²SCAN-D4": -7.8, "ωB97M(2)": -11.5, "CCSD(T)": -11.5}, "400 °C": {"ωB97M-V": -7.8, "PBE0-D3(BJ)": -6.8, "r²SCAN-D4": -4.9, "ωB97M(2)": -8.1, "CCSD(T)": -8.0}}, "spread_across_methods_in_powers_of_ten": {"100 °C": 6.0, "200 °C": 4.7, "300 °C": 3.8, "400 °C": 3.1}, "°C_at_which_the_ceiling_on_the_forward_rate_reaches_0.01_per_s": {"ωB97M-V": 695, "PBE0-D3(BJ)": 645, "r²SCAN-D4": 550, "ωB97M(2)": 705, "CCSD(T)": 705}, "°C_at_which_CFCOH → CFCO + H_alone_would_split_1%_of_10_Pa_of_its_reactant_at_equilibrium": {"ωB97M-V": 725, "PBE0-D3(BJ)": 675, "r²SCAN-D4": 570, "ωB97M(2)": 740, "CCSD(T)": 735}}, "species": [{"species": "CFCOH", "spin_in_ωB97M-V": "singlet", "in_PBE0-D3(BJ)": {"bond_lengths_Å": {"O–H": [0.96], "C–O": [1.31], "C–C": [1.19], "C–F": [1.28]}, "dipole_moment_D": 1.94, "highest_filled_level_eV": -7.25, "orbital_gap_eV": 6.72, "zero_point_energy_kJ_per_mol": 66.4, "entropy_at_298_K_J_per_mol_K": 272, "atoms_Å": "O 0.000 0.000 0.000; H -0.797 -0.535 0.056; C 1.038 -0.703 0.384; C 2.032 -1.263 0.716; F 3.095 -1.882 1.077"}}, {"species": "H", "spin_in_ωB97M-V": "doublet"}, {"species": "CFCO", "spin_in_ωB97M-V": "doublet", "in_PBE0-D3(BJ)": {"bond_lengths_Å": {"C–O": [1.16], "C–C": [1.34], "C–F": [1.3]}, "atoms_Å": "O 0.000 0.000 0.000; C -0.713 0.314 -0.859; C -1.362 0.265 -2.030; F -2.213 1.153 -2.463"}}, {"species": "CHF", "spin_in_ωB97M-V": "singlet", "other_low_spins'_electronic_energies_over_it_kJ_per_mol": {"triplet": {"ωB97M-V": 66.9, "PBE0-D3(BJ)": 34.7, "r²SCAN-D4": 24.3, "ωB97M(2)": 58.0}}, "in_PBE0-D3(BJ)": {"bond_lengths_Å": {"C–H": [1.12], "C–F": [1.3]}, "atoms_Å": "C 0.000 0.000 0.000; H 0.637 0.216 -0.892; F -0.131 -1.297 0.009"}}, {"species": "CO", "spin_in_ωB97M-V": "singlet", "in_PBE0-D3(BJ)": {"bond_lengths_Å": {"C–O": [1.12]}, "atoms_Å": "C 0.000 0.000 0.000; O -1.112 0.001 -0.160"}}], "relaxed_again_in_plane_waves": {"method": "From the same search, relaxed in rev-vdW-DF2 with the spin held, and with vibrations by finite differences. Its entropy is harmonic, at 1 bar, with softer modes raised to 50 cm⁻¹.", "species": [{"species": "CFCOH", "in_rev-vdW-DF2": {"spin": "singlet", "entropy_at_298_K_J_per_mol_K": 282, "wavenumbers_cm⁻¹_(imaginary_as_negative)": "125 253 282 297 784 1194 1341 2423 3636"}}]}, "notes_on_the_results": {"doubts": ["The total lacks CFCOH → CHF + CO, which has no rate but may be faster."]}, "run_times": ["search over shapes, conformers and spins, with the learned potential OrbMol-v2, 4 runs (2 to 5 atoms): 9 to 17 s each on 4 vCPUs (AMD EPYC, Intel Xeon).", "rev-vdW-DF2 relaxations and vibrations in plane waves, in the DFT code (5 atoms): 436 s on 8 vCPUs (AMD EPYC).", "single points in four functionals in plane waves, in the DFT code, 7 runs (1 to 5 atoms): 57 to 139 s each on 8 vCPUs (AMD EPYC, Intel Xeon).", "PBE0-D3(BJ) relaxations and vibrations, in the DFT code, 5 runs (1 to 5 atoms): 3 to 69 s each on 4 vCPUs (AMD EPYC).", "single points in four functionals, with PBE0's charges and bond orders, in the DFT code, 6 runs (1 to 5 atoms): 4 to 31 s each on 4 vCPUs (AMD EPYC).", "survey of the ways to fall apart, with the learned potential OrbMol-v2 (5 atoms): 15 s on 4 vCPUs (AMD EPYC).", "CCSD(T) in a triple-zeta basis, and MP2 in a quadruple-zeta one, in the DFT code, 5 runs (1 to 5 atoms): 2 to 31 s each on 4 vCPUs (AMD EPYC).", "search for a saddle point, with the learned potential OrbMol-v2 (5 atoms): 46 s on 4 vCPUs (AMD EPYC).", "PBE0-D3(BJ) saddle search and vibrations, in the DFT code (5 atoms): 112 s on 4 vCPUs (AMD EPYC).", "ωB97M-V saddle search, relaxations and vibrations, in the DFT code (5 atoms): 172 s on 4 vCPUs (AMD EPYC)."]}